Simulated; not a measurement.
{"formula": "WSe2", "space_group": "P6_3/mmc", "property": "a dopant's or impurity's charge states, levels and formation energy", "of": {"defect": "interstitial Ti"}, "series": ["Guests between the atoms in WSe2 (P6_3/mmc)", "Ti between the atoms in different crystals"], "results": {"r²SCAN+rVV10": {"method": {"name": "r²SCAN+rVV10 supercell at one k-point, searched from several starting structures in PBEsol, corrected for its size, and set against HSE06's band edges, with the energies of the states that are stable or nearly so from a larger supercell of 114 atoms at four k-points", "program": "VASP 6.6.1 for the supercells and the alignment of the band edges, and our DFT code for the host's permittivities, gap in HSE06 and competing phases, with our own scripts for the search, the relaxations and the size correction", "known_error": "As it's run here, against 10 measured levels of interstitials (all in Si or Ge), this method was 0.08 eV off on average, or 7% of the gap (18% at worst), where guessing mid-gap is 27% off. Any that it didn't find in the gap (2) count as at its edge. That passed our mark. The tests of the method as it's run here weren't blind: the calculation, and our rules for which values count, were refined after results on those cases had been seen, though nothing was fitted to them. Formation energies were checked only for 8 interstitial 3d metals in Si, and were 0.43 eV (16%) from measured ones on average, and mostly too low.", "formation_energies": "They are VASP's, all lowered by 0.08 eV, which is our DFT code's difference from it on single points at a charge of +2, each with its own elements. That is because VASP's PAW files here are lighter."}, "values": {"host_band_gap_in_HSE06_eV": 1.5, "stable_charges": [2, 1, 0], "transition_levels": [{"charges": "+2/+1", "above_valence_band_eV": 0.85, "below_conduction_band_eV": 0.65}, {"charges": "+1/0", "above_valence_band_eV": 1.48, "below_conduction_band_eV": 0.02}], "formation_energy_with_fermi_level_at_valence_band_top_eV": {"+3": 2.83, "+2": 2.45, "+1": 3.3, "0": 4.78}, "formation_energy_with_fermi_level_in_mid_gap_eV": 3.95, "growth_for_these_energies": {"favours_the_defect": "most", "chemical_potentials_from_elements_at_0_K_eV": {"Ti": -2.1}, "in_equilibrium_with": ["elemental W", "solid Ti₅Se₈ (structure by analogy)"]}, "unpaired_electrons": {"+2": 2, "+1": 3, "0": null}, "capture_of_a_carrier": {"check_of_the_relaxation_energy": {"method": "r²SCAN+rVV10 in VASP, on its own structures, corrected for each cell's size", "in_the_first_supercell_at_one_k_point_eV": 0.05, "in_114_atoms_with_four_k_points_eV": 0.06}, "charge_before": 1, "captures": "hole", "zero_phonon_line_eV": 0.85, "relaxation_energy_eV": 0.05, "mean_phonon_energy_meV": null, "huang_rhys_factor": null, "classical_barrier_to_nonradiative_capture_eV": null, "emission_peak_if_radiative_eV": 0.8, "emission_width_at_300_K_eV": 0.13}}, "bader_charges": {"method": "Bader's partition of r²SCAN+rVV10's density in our DFT code, on VASP's structures and spins, in units of e. They are usually much smaller than formal charges.", "by_the_cell's_charge": {"+2": {"guest": 1.38, "nearest_neighbours": [{"element": "Se", "count": 6, "mean_charge": -0.73, "in_the_perfect_crystal": -0.59}]}, "+1": {"guest": 1.19, "nearest_neighbours": [{"element": "Se", "count": 6, "mean_charge": -0.73, "in_the_perfect_crystal": -0.59}]}, "0": {"guest": 1.19, "nearest_neighbours": [{"element": "Se", "count": 6, "mean_charge": -0.75, "in_the_perfect_crystal": -0.59}]}}}, "second_code": {"method": "Our DFT code repeated the stable states in r²SCAN+rVV10 as single points on VASP's structures and spins, with its own PAW files and its own energies of the elements. It then searched each for a lower electronic state, with the spin free and the atoms held. The structures, the band edges, any change in a larger supercell and any hydrogen-like estimate are taken from the first calculation, so those aren't checked.", "levels_above_valence_band": {"(+2/+1)": {"VASP_eV": 0.85, "dft_eV": 0.87, "difference_as_percent_of_the_gap": 0.9}, "(+1/0)": {"VASP_eV": 1.48, "dft_eV": 1.48, "difference_as_percent_of_the_gap": -0.2}}, "formation_energy_from_the_elements_in_mid_gap": {"VASP_eV": 1.93, "dft_eV": 1.85, "difference_as_percent": -4.2}, "search_by_charge": {"+2": "It found no state more than 0.05 eV lower.", "+1": "It found no state more than 0.05 eV lower.", "0": "It found no state more than 0.05 eV lower."}}}, "HSE06": {"method": {"name": "HSE06 supercell at one k-point, with the atoms relaxed from where r²SCAN+rVV10 left them after a search in PBEsol, and corrected for its size, with r²SCAN+rVV10's changes of energy in a larger supercell of 114 atoms at four k-points", "program": "Our DFT code, after the semilocal runs in VASP 6.6.1, with our own scripts for the search, the relaxations and the size correction", "known_error": "As it's run here, against 9 measured levels of interstitials (all in Si or Ge), this method was 0.13 eV off on average, or 12% of the gap (28% at worst), where guessing mid-gap is 26% off. Any that it didn't find in the gap (2) count as at its edge. That missed our pass mark, since it lacked over a fifth of the levels. It gave no value for 1 more. The tests of the method as it's run here weren't blind: the calculation, and our rules for which values count, were refined after results on those cases had been seen, though nothing was fitted to them."}, "values": {"host_band_gap_eV": 1.51, "stable_charges": [2, 1, 0], "transition_levels": [{"charges": "+2/+1", "above_valence_band_eV": 1.02, "below_conduction_band_eV": 0.49}, {"charges": "+1/0", "above_valence_band_eV": 1.42, "below_conduction_band_eV": 0.09, "doubt": "One of its states may have a widely spread carrier, so it is less sure"}], "capture_of_a_carrier": {"check_of_the_relaxation_energy": {"method": "r²SCAN+rVV10 in VASP, on its own structures, corrected for each cell's size", "in_the_first_supercell_at_one_k_point_eV": 0.05, "in_114_atoms_with_four_k_points_eV": 0.06}, "charge_before": 1, "captures": "hole", "zero_phonon_line_eV": 1.02, "relaxation_energy_eV": 0.05, "mean_phonon_energy_meV": null, "huang_rhys_factor": null, "classical_barrier_to_nonradiative_capture_eV": null, "emission_peak_if_radiative_eV": 0.97, "emission_width_at_300_K_eV": 0.12}}}, "DD-RSH-CAM": {"method": {"name": "DD-RSH-CAM supercell at one k-point, with the atoms relaxed from where r²SCAN+rVV10 left them after a search in PBEsol, and corrected for its size, with r²SCAN+rVV10's changes of energy in a larger supercell of 114 atoms at four k-points", "program": "Our DFT code, after the semilocal runs in VASP 6.6.1, with our own scripts for the search, the relaxations and the size correction", "known_error": "As it's run here, against 9 measured levels of interstitials (all in Si or Ge), this method was 0.23 eV off on average, or 20% of the gap (54% at worst), and mostly too high, where guessing mid-gap is 26% off. Any that it didn't find in the gap (2) count as at its edge. That missed our pass mark, since it lacked over a fifth of the levels. It gave no value for 1 more. The tests of the method as it's run here weren't blind: the calculation, and our rules for which values count, were refined after results on those cases had been seen, though nothing was fitted to them."}, "values": {"host_band_gap_eV": 1.51, "stable_charges": [2, 1, 0], "transition_levels": [{"charges": "+2/+1", "above_valence_band_eV": 1.19, "below_conduction_band_eV": 0.32}, {"charges": "+1/0", "above_valence_band_eV": 1.34, "below_conduction_band_eV": 0.17, "doubt": "One of its states may have a widely spread carrier, so it is less sure"}], "capture_of_a_carrier": {"check_of_the_relaxation_energy": {"method": "r²SCAN+rVV10 in VASP, on its own structures, corrected for each cell's size", "in_the_first_supercell_at_one_k_point_eV": 0.05, "in_114_atoms_with_four_k_points_eV": 0.06}, "charge_before": 1, "captures": "hole", "zero_phonon_line_eV": 1.19, "relaxation_energy_eV": 0.06, "mean_phonon_energy_meV": null, "huang_rhys_factor": null, "classical_barrier_to_nonradiative_capture_eV": null, "emission_peak_if_radiative_eV": 1.14, "emission_width_at_300_K_eV": 0.13}}}}, "agreement": "The functionals r²SCAN+rVV10, HSE06 and DD-RSH-CAM agree that this defect can turn positive (a donor level), and that it is stable at a charge of +2, +1 and 0. A level counts here however deep it is, and needn't dope the crystal. Of the levels that can be compared, (+2/+1) differs most: r²SCAN+rVV10, HSE06 and DD-RSH-CAM put it 57%, 68% and 79% of the way up their gaps, and differ by 22% of the gap. These results aren't independent: the hybrids start from r²SCAN+rVV10's structures and spins, or from each other's, and try no other charge, and r²SCAN+rVV10 takes HSE06's band edges. At a charge of 0 their spins differ, with a net moment of 2 μB in r²SCAN+rVV10, 4 μB in HSE06 and 2 μB in DD-RSH-CAM.", "formation_energy_from_the_elements_in_mid_gap": {"about": "The guest comes from its element at 0 K, and any atom that it replaces returns to its own, so no compound limits their chemical potentials. The Fermi level is in the middle of HSE06's gap, and each method has its own lowest charge there. The elements have r²SCAN's structures and magnetic orders in each method, but for weak moments and moves worth under 0.05 eV, and any change that r²SCAN found in a larger supercell is added in each. Unless it's noted otherwise, the r²SCAN and rev-vdW-DF2 values are VASP's, shifted by our DFT code's difference from it on single points in r²SCAN. The HSE06 value comes from the same code and supercells as its levels, with no dispersion forces. The rev-vdW-DF2 value comes from single points in VASP on r²SCAN's structures and spins, at each charge within 0.5 eV of the lowest in r²SCAN. HSE06's and rev-vdW-DF2's formation energies haven't been checked against measurements. HSE06's value rests on elemental Ti, and a hybrid is poorly suited to a metal with partly filled d bands.", "r²SCAN+rVV10": {"program": "VASP, shifted towards our DFT code", "charge": 2, "energy_eV": 1.85}, "HSE06": {"program": "our DFT code", "charge": 2, "energy_eV": 1.68, "by_charge_with_fermi_level_at_valence_band_top_eV": {"+2": 0.17, "+1": 1.19, "0": 2.61}}, "rev-vdW-DF2": {"program": "VASP, shifted towards our DFT code", "charge": 2, "energy_eV": 2.31}, "agreement": {"on_the_sign": "they agree", "spread_eV": 0.63, "spread_as_percent_of_the_mean_size": 32}}, "explaining_quantities": {"about": "These are for the first supercell, and the charges that came out stable, except those whose energy is only an estimate. Each functional relaxes from the last one's structure, and stops once it's predicted to gain under 8 meV more (16 in r²SCAN, after its first step), so distances may be a few hundredths of an Å off its own minimum, or still the last one's. One k-point can split bonds that should be equal, by as much as 6% for a soft centre in a narrow gap, and so a splitting of that size doesn't show a real distortion. A guest's move off its site may be false too. Orbitals are Kohn–Sham ones at the supercell's one k-point, which misses the band edges, and count from that functional's own valence-band top with no correction for the cell's charge, so they aren't transition levels. The nearest atoms needn't all be bonded.", "host_band_edges_on_r²SCAN+rVV10's_structure_with_the_mean_potentials_aligned": {"r²SCAN+rVV10": {"valence_band_top_eV": 0.0, "conduction_band_bottom_eV": 1.12}, "HSE06": {"valence_band_top_eV": -0.2, "conduction_band_bottom_eV": 1.3}}, "host_static_permittivity_in_r²SCAN_principal_values": [6.3, 14.6, 14.6], "r²SCAN+rVV10": {"moments_and_shares": "within VASP's atomic spheres", "by_charge": {"+2": {"no_atom_moved_in_this_functional": true, "nearest_atoms_Å": {"Se": [2.58, 2.58, 2.58, 2.58, 2.59, 2.59]}, "largest_move_of_a_host_atom_Å": 0.1, "the_cell's_moment_μB": 2, "moment_on_the_guest_μB": 1.54, "highest_filled_orbital": {"eV": 0.15, "percent_on_the_guest": 74}, "lowest_empty_orbital": {"eV": 1.09, "percent_on_the_guest": 72}}, "+1": {"nearest_atoms_Å": {"Se": [2.59, 2.59, 2.6, 2.6, 2.6, 2.6]}, "largest_move_of_a_host_atom_Å": 0.14, "the_cell's_moment_μB": 3, "moment_on_the_guest_μB": 1.86, "highest_filled_orbital": {"eV": 0.97, "percent_on_the_guest": 69}, "lowest_empty_orbital": {"eV": 1.42, "percent_on_the_guest": 2}}, "0": {"is_settled": false, "no_atom_moved_in_this_functional": true, "nearest_atoms_Å": {"Se": [2.57, 2.58, 2.58, 2.58, 2.58, 2.58]}, "largest_move_of_a_host_atom_Å": 0.14, "the_cell's_moment_μB": 2, "moment_on_the_guest_μB": 1.81, "highest_filled_orbital": {"eV": 1.3, "percent_on_the_guest": 3}, "lowest_empty_orbital": {"eV": 1.42, "percent_on_the_guest": 6}}}}, "HSE06": {"moments_and_shares": "Hirshfeld's and Voronoi's, in our DFT code", "by_charge": {"+2": {"nearest_atoms_Å": {"Se": [2.6, 2.6, 2.6, 2.6, 2.6, 2.61]}, "largest_move_of_a_host_atom_Å": 0.11, "the_cell's_moment_μB": 2, "moment_on_the_guest_μB": 1.64, "highest_filled_orbital": {"eV": -0.29, "percent_on_the_guest": 0}, "lowest_empty_orbital": {"eV": 1.8, "percent_on_the_guest": 5}}, "+1": {"nearest_atoms_Å": {"Se": [2.6, 2.6, 2.6, 2.6, 2.61, 2.6]}, "largest_move_of_a_host_atom_Å": 0.14, "the_cell's_moment_μB": 3, "moment_on_the_guest_μB": 2.05, "highest_filled_orbital": {"eV": 0.87, "percent_on_the_guest": 63}, "lowest_empty_orbital": {"eV": 1.85, "percent_on_the_guest": 5}}, "0": {"nearest_atoms_Å": {"Se": [2.59, 2.59, 2.59, 2.6, 2.6, 2.61]}, "largest_move_of_a_host_atom_Å": 0.14, "the_cell's_moment_μB": 4, "moment_on_the_guest_μB": 2.06, "highest_filled_orbital": {"eV": 1.54, "percent_on_the_guest": 4}, "lowest_empty_orbital": {"eV": 1.84, "percent_on_the_guest": 3}}}}, "DD-RSH-CAM": {"moments_and_shares": "Hirshfeld's and Voronoi's, in our DFT code", "by_charge": {"+2": {"nearest_atoms_Å": {"Se": [2.6, 2.6, 2.6, 2.6, 2.61, 2.61]}, "largest_move_of_a_host_atom_Å": 0.11, "the_cell's_moment_μB": 2, "moment_on_the_guest_μB": 1.66, "highest_filled_orbital": {"eV": -0.27, "percent_on_the_guest": 0}, "lowest_empty_orbital": {"eV": 1.8, "percent_on_the_guest": 4}}, "+1": {"nearest_atoms_Å": {"Se": [2.6, 2.6, 2.6, 2.61, 2.6, 2.6]}, "largest_move_of_a_host_atom_Å": 0.13, "the_cell's_moment_μB": 3, "moment_on_the_guest_μB": 1.89, "highest_filled_orbital": {"eV": 1.25, "percent_on_the_guest": 29}, "lowest_empty_orbital": {"eV": 1.81, "percent_on_the_guest": 5}}, "0": {"nearest_atoms_Å": {"Se": [2.6, 2.6, 2.6, 2.6, 2.6, 2.6]}, "largest_move_of_a_host_atom_Å": 0.15, "the_cell's_moment_μB": 2, "moment_on_the_guest_μB": 1.78, "highest_filled_orbital": {"eV": 1.4, "percent_on_the_guest": 3}, "lowest_empty_orbital": {"eV": 1.79, "percent_on_the_guest": 5}}}}}, "structure": {"host": {"relaxed_in": "r²SCAN+rVV10", "relaxed_by": "our DFT code", "cell": {"a": 3.3, "c": 13.151}, "sites": [["W", "2c", "1/3", "2/3", 0.25], ["Se", "4f", "1/3", "2/3", 0.6234]], "starting_structure": "a measured one from the Crystallography Open Database"}, "defect_in_r²SCAN+rVV10": {"supercell_vectors_Å": [[9.9, 0.0, 0.0], [4.95, 8.574, 0.0], [0.0, 0.0, 13.151]], "the_16_nearest_atoms_from_the_guest_by_charge_Å": {"+2": [["Se", 0.01, -1.92, 1.71], ["Se", 0.0, 1.92, -1.72], ["Se", -1.67, 0.97, 1.71], ["Se", 1.67, -0.97, -1.71], ["Se", -1.67, -0.97, -1.72], ["Se", 1.68, 0.97, 1.72], ["W", 0.0, 1.93, 3.36], ["W", -1.67, -0.96, 3.36], ["W", -1.66, 0.96, -3.36], ["W", 0.01, -1.93, -3.36], ["W", 1.67, -0.96, 3.36], ["W", 1.67, 0.96, -3.36], ["Se", -3.3, -1.9, 1.68], ["Se", 3.3, 1.9, -1.69], ["Se", -3.31, 1.9, -1.68], ["Se", 3.31, -1.9, 1.68]], "+1": [["Se", 0.0, -1.9, 1.76], ["Se", 0.0, 1.9, -1.76], ["Se", -1.65, 0.96, 1.76], ["Se", 1.65, -0.96, -1.76], ["Se", 1.65, 0.96, 1.76], ["Se", -1.65, -0.96, -1.76], ["W", -1.68, -0.96, 3.41], ["W", 1.68, 0.96, -3.41], ["W", 0.01, -1.94, -3.41], ["W", 0.0, 1.94, 3.41], ["W", 1.67, -0.97, 3.41], ["W", -1.67, 0.97, -3.41], ["Se", -3.29, -1.9, 1.7], ["Se", 3.3, 1.9, -1.7], ["Se", 3.3, -1.9, 1.7], ["Se", -3.3, 1.9, -1.7]], "0, not settled": [["Se", 0.0, 1.89, -1.74], ["Se", -1.63, 0.95, 1.76], ["Se", -1.62, -0.95, -1.76], ["Se", 1.63, 0.94, 1.76], ["Se", 0.01, -1.9, 1.74], ["Se", 1.64, -0.96, -1.75], ["W", -1.67, -0.98, 3.4], ["W", 1.68, 0.97, -3.4], ["W", -1.67, 0.99, -3.4], ["W", 1.68, -1.0, 3.4], ["W", -0.01, 1.97, 3.41], ["W", 0.02, -1.98, -3.41], ["Se", -3.3, -1.9, 1.7], ["Se", -3.3, 1.9, -1.69], ["Se", 0.01, 3.82, 1.68], ["Se", 3.31, 1.89, -1.7]]}}}, "notes": {"on all the methods": ["Charges from +4 to −4 were calculated, in a supercell of 54 atoms whose images lie 9.9 Å apart. There, at one mean-value k-point, away from Γ, VASP relaxed 102 defect structures with PBEsol, and then, with r²SCAN+rVV10, the best at each charge that the defect held. A relaxation stops, often at its first step in the second functional, once it is predicted to gain under 4 meV more in the first or 8 meV in the second (16 after its first step), and that gain is counted. One that runs out of steps may have up to 50 meV left. The size correction (after Kumagai and Oba) uses a static permittivity of 6.4 to 14.6 by axis. That correction takes the crystal as uniform, and served for the search's comparisons of sites, structures and spins in PBEsol and r²SCAN+rVV10, and for relaxation energies. For the formation energies and levels it was then replaced, in each functional and supercell, by a like correction for a Gaussian charge in a stack of dielectric slabs, one for each layer, with 0.7 Å of vacuum between them and the same overall permittivities. That includes a dipole across the nearest gap between layers, whose size was matched to the far atoms' potentials. None of the tests against measurements used the slabs. Of the structures in PBEsol, 60 began from random places, at charges of +3, +2, +1, 0 and −1, and six of these came to no usable end. Where PBEsol left other forms near the best there, the lowest few were relaxed in r²SCAN+rVV10 too. Last, six in PBEsol began from the best structure of a nearby charge. That stage found no clearly lower state that is counted. Afterwards the best structure was relaxed again in r²SCAN+rVV10 with another net moment: 2 μB at −2, 4 μB at −2 and 5 μB at −3. Such starting structures were picked by the spins that a hybrid or a second code had found in a first pass, by close d orbitals, or by the next charge's new spin. That gave a lower state, in the first supercell by 0.09 eV at −2 (from 0 to 4 μB). With 5 μB at −3 it came to no usable end.", "Only its likeliest places and some random ones were calculated, so a lower one may have been missed.", "A guest that takes a host atom's site, and leaves that atom between the others, can count as this defect too, but the search often misses such forms. The values aren't compared with those of the two as separate defects, which may cost less.", "Only the nearest neighbours are listed, so longer bonds may be left out.", "Every value leaves out spin–orbit coupling, which in r²SCAN+rVV10 narrows the host's gap by 0.08 eV (7%).", "The host was relaxed with its symmetry kept. On a coarser k-mesh that both codes took, VASP's gap with the supercell's PAW files differs from our DFT code's in HSE06 by +0.019 eV (+1.3%), and in DD-RSH-CAM by +0.040 eV (+2.7%).", "DD-RSH-CAM's share of exact exchange comes from the electronic permittivity in r²SCAN, and wasn't made self-consistent. Fitted to the screening in the random-phase approximation on r²SCAN's bands, its inverse range is 1.36 Å⁻¹.", "The search can still miss a lower structure. In 91 settled defects of a random sample, twelve further random starting structures at each charge that they held lowered the least energy at some Fermi level by over 0.1 eV in 11, in r²SCAN's first supercell. The median of those falls was 0.4 eV (17% of the gap), and the largest 1.9 eV. Counting unstable charges too, 27 of 424 states fell by over 0.1 eV. This record's values include no such further random structures.", "To scale any error here, 0.1 eV is 6.7% of this crystal's gap in HSE06. The tests and other runs of ours that the methods' notes cite mostly used earlier builds of the programs."], "on r²SCAN+rVV10": ["Aligned by the mean electrostatic potential, HSE06's valence-band top lies 0.20 eV below r²SCAN+rVV10's, and its conduction-band bottom 0.18 eV above r²SCAN+rVV10's, whose gap is 1.12 eV with the supercell's settings. Unless it is said below, a deep level stays put while those edges move, so its depth changes by that edge's shift.", "With r²SCAN+rVV10, VASP also relaxed the states that are stable or nearly so in a larger supercell, of 114 atoms whose images lie 14.4 Å apart, and corrected them likewise. That changed their energies by 0.00 eV at +3, −0.02 eV at +2, −0.07 eV at +1, −0.23 eV at 0 and −0.08 eV at −1. In that cell they and the perfect crystal were last relaxed with four k-points in place of one, which by itself changed their energies by up to 0.02 eV, except that a state with a trapped or a widely spread carrier kept one, and takes that change from a state without it. The results include those changes, while the structures and the relaxation that follows a capture are the first cell's. Any other charge takes the change of the nearest one that was repeated. Counting from the valence-band top, the first cell alone gave (+2/+1) at 0.90 eV; (+1/0) not settled.", "At a charge of 0 the electron has a wide orbital made of the band's own states, so that electron's energy is counted from the conduction-band bottom, and moves with it from r²SCAN to HSE06.", "At a charge of +2, with two unpaired electrons and 82% of the atoms' spin on one Ti, it has 6 Se at 2.58 Å. At a charge of +1, with three unpaired electrons and 70% of the atoms' spin on one Ti, it has 6 Se at 2.59 Å. At a charge of 0, with two unpaired electrons and 76% of the atoms' spin on one Ti, it has 6 Se at 2.58 Å.", "From its element at 0 K, whatever else that would form, it costs 2.10 eV less.", "At a charge of +1 the defect can capture a hole from the valence-band top, which frees 0.85 eV. The atoms then move, by 2.3 amu^½ Å in mass-weighted distance, and give 0.05 eV to phonons, so the emission peaks at 0.80 eV. They relax too little within the cell for the phonons' energy to be told from noise, but by a classical estimate the band is 0.13 eV wide at half its height at 300 K. As it came, that energy is 16 meV, for a Huang–Rhys factor of 3.3, which is only for information. The two states' parabolas cross 2.9 eV up, which is the classical barrier to capture without light. Any error in HSE06's gap passes into these energies. This isn't the light of a transition within Ti's own d or f shells, which wasn't calculated. With so little relaxation the barrier can't be told from noise either. In our tests of an earlier version of this method in GaN, emission peaks were 0.15 to 0.9 eV too low, or 4 to 26% of its gap.", "Each layer's mean position in its plane was held, since in a supercell one defect can make whole layers slide, as it couldn't in a large crystal. Where Ti has a partly filled d or f shell, its levels are less sure, since r²SCAN misplaces such a shell. The spin isn't settled, since in the first supercell, with four unpaired electrons the charge of 0 lies only about 0.01 eV higher than with two.", "With the Fermi level at the valence-band top, the formation energy is 3.83 eV at a charge of +4, 6.54 eV at −1, 8.59 eV at −2 and 11.10 eV at −3. By these runs those charges are never stable, and in a larger cell the defect may not keep them.", "The size correction reaches 1.6 eV in the first supercell, so the energy at a charge of +3 is less sure.", "The chemical potentials rest on energies at 0 K in r²SCAN+rVV10, by our DFT code, of the elements, the host and any competing phases, each relaxed within its symmetry and searched for lower magnetic states in small cells. Those phases were picked from lists of known and predicted crystals by earlier calculations and learned potentials' estimates, so one may have been missed. Unmeasured cells that seem to be only the host with a little of the guest weren't counted.", "The potentials depend on a compound of which our lists have no measured structure. If it isn't really so stable, the defect would usually cost less."], "on HSE06": ["Our DFT code then relaxed the perfect cell and ten of the defect's structures in HSE06, on the same lattice but without dispersion forces. The perfect cell's atoms moved by up to 0.01 Å, which gained 0.03 eV, and the defect's structures were given the same moves beforehand. The valence-band top and the gap of 1.51 eV are HSE06's by our DFT code for the crystal's own cell, whose atoms were relaxed likewise, but on a k-mesh and with its symmetry kept. That widened the gap by 0.01 eV.", "A carrier is widely spread in the hybrid. Such an electron's level is less sure, and for interstitial 3d metals in Si has come out too shallow.", "At each structure's end our DFT code searched for a lower electronic state, with the net spin free. The atoms were held in that search, so it can miss a state that is lower only once they have moved. At a charge of +4 it found a state 0.41 eV lower, with a net moment of 0.0 μB, which isn't counted, since a carrier is in a band or a wide orbital there, which gains too much by exchange with itself in so small a cell. At a charge of −2 the state that counts is that search's, with four unpaired electrons, and lies 0.37 eV below the state with no net spin from which the search began, which is part of its gain on relaxing. At a charge of −3 the state that counts is that search's, with three unpaired electrons, and lies 0.10 eV below the state with one unpaired electron from which the search began, which is part of its gain on relaxing.", "With r²SCAN+rVV10, VASP also relaxed the states that are stable or nearly so in a larger supercell, of 114 atoms whose images lie 14.4 Å apart, and corrected them likewise. That changed their energies by 0.00 eV at +3, −0.02 eV at +2, −0.07 eV at +1, −0.23 eV at 0 and −0.08 eV at −1. In that cell they and the perfect crystal were last relaxed with four k-points in place of one, which by itself changed their energies by up to 0.02 eV, except that a state with a trapped or a widely spread carrier kept one, and takes that change from a state without it. HSE06 wasn't run in that cell, and its energies at those charges are given the same changes. Any other charge takes the change of the nearest one that was repeated.", "As the Fermi level rises through the gap, the defect's charge goes from +2 to +1, then 0. (+2/+1) lies 1.02 eV above the valence-band top and 0.49 eV below the conduction-band bottom. (+1/0) lies 1.42 eV above the valence-band top and 0.09 eV below the conduction-band bottom. No negative state was found to be stable in the gap (though the crossing (0/−1) lies only 0.50 eV inside the conduction band).", "Counting from the valence-band top, the study from r²SCAN+rVV10's energies, in HSE06's gap of 1.50 eV on r²SCAN's structure, has (+2/+1) at 0.85 eV; (+1/0) at 1.48 eV.", "At a charge of +2, with two unpaired electrons and 79% of the atoms' spin on one Ti, it has 6 Se at 2.60 Å. At a charge of +1, with three unpaired electrons and 68% of the atoms' spin on one Ti, it has 6 Se at 2.60 Å. At a charge of 0, with four unpaired electrons and 51% of the atoms' spin on one Ti, it has 6 Se at 2.60 Å.", "The defect's own relaxation in HSE06 gained 0.01 eV at +4, 0.01 eV at +3, 0.01 eV at +2, 0.01 eV at +1, 0.01 eV at 0, 0.01 eV at −1, 0.38 eV at −2 and 0.18 eV at −3. At a charge of 0 a carrier has a wide orbital, which in so small a cell gains up to 0.12 eV too much by exchange with itself, so it may be bound that much less.", "At a charge of +1 the defect can capture a hole from the valence-band top, which frees 1.02 eV. The atoms then move, by 2.3 amu^½ Å in mass-weighted distance, and give 0.05 eV to phonons, so the emission peaks at 0.97 eV. They relax too little within the cell for the phonons' energy to be told from noise, but by a classical estimate the band is 0.12 eV wide at half its height at 300 K. As it came, that energy is 15 meV, for a Huang–Rhys factor of 3.3, which is only for information. The two states' parabolas cross 4.7 eV up, which is the classical barrier to capture without light. Any error in HSE06's gap passes into these energies. This isn't the light of a transition within Ti's own d or f shells, which wasn't calculated. With so little relaxation the barrier can't be told from noise either. This hybrid's light, as it's calculated here, wasn't checked against measurement.", "Each layer's mean position in its plane was held, since in a supercell one defect can make whole layers slide, as it couldn't in a large crystal. Where Ti has a partly filled d or f shell, its levels are less sure, since its starting structures and spins come from semilocal functionals, and a hybrid too can misplace such a shell."], "on DD-RSH-CAM": ["Our DFT code then relaxed the perfect cell and ten of the defect's structures in DD-RSH-CAM, on the same lattice but without dispersion forces. The perfect cell's atoms moved by up to 0.01 Å, which gained 0.02 eV, and the defect's structures were given the same moves beforehand. The valence-band top and the gap of 1.51 eV are DD-RSH-CAM's by our DFT code for the crystal's own cell, whose atoms were relaxed likewise, but on a k-mesh and with its symmetry kept. That widened the gap by 0.01 eV. DD-RSH-CAM's share of exact exchange falls from 100% at short range to 8% at long range, which is the inverse of the crystal's electronic permittivity, and is half way between at 0.4 Å. Where a band edge is made of d levels whose shell isn't full, DD-RSH-CAM's gap can be far too wide: by 1 to 3 eV in the monoxides from MnO to NiO (Liu et al., 2020, J. Phys.: Condens. Matter 32, 015502). In our tests it is 0.7 eV too wide in TiO₂, whose shell is empty, and in LiCoO₂, whose cobalt has no moment, it is 6.5 eV where HSE06 gives 4.2.", "A carrier is widely spread in the hybrid. Such an electron's level is less sure, and for interstitial 3d metals in Si has come out too shallow.", "At each structure's end our DFT code searched for a lower electronic state, with the net spin free. The atoms were held in that search, so it can miss a state that is lower only once they have moved. At a charge of +4 it found a state 0.52 eV lower, with a net moment of 0.0 μB, which isn't counted, since a carrier is in a band or a wide orbital there, which gains too much by exchange with itself in so small a cell. At a charge of −2 the state that counts is that search's, with four unpaired electrons, and lies 0.40 eV below the state with no net spin from which the search began, which is part of its gain on relaxing. At a charge of −3 the state that counts is that search's, with three unpaired electrons, and lies 0.04 eV below the state with one unpaired electron from which the search began, which is part of its gain on relaxing.", "With r²SCAN+rVV10, VASP also relaxed the states that are stable or nearly so in a larger supercell, of 114 atoms whose images lie 14.4 Å apart, and corrected them likewise. That changed their energies by 0.00 eV at +3, −0.02 eV at +2, −0.07 eV at +1, −0.23 eV at 0 and −0.08 eV at −1. In that cell they and the perfect crystal were last relaxed with four k-points in place of one, which by itself changed their energies by up to 0.02 eV, except that a state with a trapped or a widely spread carrier kept one, and takes that change from a state without it. DD-RSH-CAM wasn't run in that cell, and its energies at those charges are given the same changes. Any other charge takes the change of the nearest one that was repeated.", "As the Fermi level rises through the gap, the defect's charge goes from +2 to +1, then 0. (+2/+1) lies 1.19 eV above the valence-band top and 0.32 eV below the conduction-band bottom. (+1/0) lies 1.34 eV above the valence-band top and 0.17 eV below the conduction-band bottom. No negative state was found to be stable in the gap.", "Counting from the valence-band top, the study from r²SCAN+rVV10's energies, in HSE06's gap of 1.5 eV, has (+2/+1) at 0.85 eV; (+1/0) at 1.48 eV. That puts (+2/+1) 0.65 eV and (+1/0) 0.02 eV below HSE06's conduction-band bottom.", "At a charge of +2, with two unpaired electrons and 80% of the atoms' spin on one Ti, it has 6 Se at 2.60 Å. At a charge of +1, with three unpaired electrons and 63% of the atoms' spin on one Ti, it has 6 Se at 2.60 Å. At a charge of 0, with two unpaired electrons and 73% of the atoms' spin on one Ti, it has 6 Se at 2.60 Å.", "The defect's own relaxation in DD-RSH-CAM gained 0.01 eV at +4, 0.01 eV at +3, 0.02 eV at +2, 0.01 eV at +1, 0.04 eV at 0, 0.01 eV at −1, 0.41 eV at −2 and 0.15 eV at −3. At a charge of 0 a carrier has a wide orbital, which in so small a cell gains up to 0.15 eV too much by exchange with itself, so it may be bound that much less.", "At a charge of +1 the defect can capture a hole from the valence-band top, which frees 1.19 eV. The atoms then move, by 2.0 amu^½ Å in mass-weighted distance, and give 0.06 eV to phonons, so the emission peaks at 1.14 eV. They relax too little within the cell for the phonons' energy to be told from noise, but by a classical estimate the band is 0.13 eV wide at half its height at 300 K. As it came, that energy is 16 meV, for a Huang–Rhys factor of 3.4, which is only for information. The two states' parabolas cross 5.8 eV up, which is the classical barrier to capture without light. Any error in DD-RSH-CAM's gap passes into these energies. This isn't the light of a transition within Ti's own d or f shells, which wasn't calculated. With so little relaxation the barrier can't be told from noise either. This hybrid's light, as it's calculated here, wasn't checked against measurement.", "Each layer's mean position in its plane was held, since in a supercell one defect can make whole layers slide, as it couldn't in a large crystal. Where Ti has a partly filled d or f shell, its levels are less sure, since its starting structures and spins come from semilocal functionals, and a hybrid too can misplace such a shell.", "The charge +1 is stable by only 0.08 eV, which is within this method's error, so it may not be stable at all."]}, "run_times": ["HSE06 single point, with a search for lower states, in our DFT code, 2 runs (54 to 55 atoms): 301 to 936 s each on 8 vCPUs (AMD EPYC).", "HSE06 relaxation, with a search for lower states, in our DFT code, 11 runs (54 to 55 atoms): 198 to 5,508 s each on 8 vCPUs (AMD EPYC, Intel Xeon).", "HSE06 band edges of the host in our DFT code (6 atoms): 7 s on 16 vCPUs (AMD EPYC).", "HSE06 relaxation of the host's own cell in our DFT code (6 atoms): 26 s on 8 vCPUs (Intel Xeon).", "HSE06 band edges of the host in our DFT code (6 atoms): 41 s on 8 vCPUs (Intel Xeon).", "DD-RSH-CAM single point, with a search for lower states, in our DFT code, 2 runs (54 to 55 atoms): 548 to 1,235 s each on 8 vCPUs (AMD EPYC).", "DD-RSH-CAM relaxation, with a search for lower states, in our DFT code, 11 runs (54 to 55 atoms): 205 to 8,144 s each on 8 vCPUs (AMD EPYC, Intel Xeon).", "DD-RSH-CAM band edges of the host in our DFT code (6 atoms): 7 s on 16 vCPUs (AMD EPYC).", "DD-RSH-CAM relaxation of the host's own cell in our DFT code (6 atoms): 17 s on 8 vCPUs (Intel Xeon).", "DD-RSH-CAM band edges of the host in our DFT code (6 atoms): 17 s on 8 vCPUs (AMD EPYC).", "HSE06 single point of a reference in our DFT code (2 atoms): 21 s on 8 vCPUs (AMD EPYC).", "r²SCAN+rVV10 single point, with a search for lower states, in our DFT code, 4 runs (54 to 55 atoms): 79 to 151 s each on 8 vCPUs (AMD EPYC).", "r²SCAN+rVV10 single point of a reference in our DFT code (2 atoms): 7 s on 8 vCPUs (AMD EPYC)."]}